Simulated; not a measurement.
{"formula": "CaPa2MoO8", "space_group": "Cmmm", "property": "orbital make-up of the electronic states", "method": {"name": "r²SCAN, with Löwdin's projections of the states", "program": "our DFT code", "known_error": "In our tests on 61 crystals, our DFT code and VASP agreed within 0.05 eV on a centre and 1 point on a share nine times in ten, but another choice of orbitals often changes a share by 10 to 60% of itself, and typically moves a centre by 0.1 eV, or by 0.3 for an early metal's d and 0.7 for a metal's p."}, "notes": ["Our DFT code projects the states on free atoms' orbitals, made orthogonal by Löwdin's method, and our own script averages over energy, so counts and shares are approximate.", "A shell's centre is the mean energy of the middle 80% of its filled states, over all its element's atoms, and its marks are the means around their 10% and 90% points. Its count includes its share of the bonds, so a formally empty shell has one too.", "What a shell has below the lowest energy that is counted, as in the 2s bands of N, O and F, is left out, so its count can be short.", "Energies are from the valence-band top, and states are counted down to −12 eV. A shell may have gaps between its marks, so its centre is a mean and needn't be a level. Weight in a distant band can pull a mark far out, and the centre too.", "In reality the 5f states of Pa are much changed by spin–orbit coupling and by correlation, which are left out, so their figures are only a rough guide.", "The shares of the highest filled and the lowest empty state are means over any states that are degenerate with them. Those within 0.3 eV can differ, since a flatter band nearby can outweigh that state.", "The rest of the states lies in shells that aren't named, such as most elements' outer s, or in no orbital, as between the atoms. Most metals' empty p shells aren't projected on, so their neighbours' counts and shares take in part of that weight.", "The empty d shell of Ca is projected on for the shares, and not for the counts.", "The d shells of Ca and Pa are wide enough to take in part of the neighbours' states, so their weight in the filled states can be too high.", "The remaining notes are on the crystal's structure and ground state.", "Few compounds of Pa have been made, so a missing competing phase is likelier than usual.", "r²SCAN can choose the wrong magnetic order, or give one to a crystal that really has none."], "caution": "The crystal's structure or ground state is in some doubt; see the notes after the results.", "values": {"filled_shells": {"Pa 6d": {"electrons_per_atom": 1.5, "centre_eV": -5.32, "lower_mark_eV": -6.5, "upper_mark_eV": -3.5}, "Pa 5f": {"electrons_per_atom": 1.5, "centre_eV": -3.98, "lower_mark_eV": -5.5, "upper_mark_eV": -2.2}, "Mo 4d": {"electrons_per_atom": 3.7, "centre_eV": -3.83, "lower_mark_eV": -6.5, "upper_mark_eV": -0.2}, "O 2p": {"electrons_per_atom": 4.7, "centre_eV": -4.36, "lower_mark_eV": -6.2, "upper_mark_eV": -2.9}}, "shares_within_0.3_eV_of_the_valence_band_top_percent": {"Mo 4d": 62, "O 2p": 23, "Pa 5f": 9, "Pa 6d": 4, "the rest": 2}, "shares_within_0.3_eV_of_the_conduction_band_bottom_percent": {"Mo 4d": 65, "O 2p": 17, "Pa 5f": 11, "Pa 6d": 2, "Ca 3d": 1, "the rest": 4}, "shares_of_the_highest_filled_state_percent": {"Mo 4d": 60, "O 2p": 34, "Pa 5f": 4, "Ca 3d": 1, "the rest": 1}, "shares_of_the_lowest_empty_state_percent": {"Mo 4d": 68, "O 2p": 13, "Pa 5f": 12, "Ca 3d": 1, "the rest": 5}, "other_spins_edge_below_the_valence_band_top_eV": 2.33, "other_spins_edge_above_the_conduction_band_bottom_eV": 0.69, "top_and_bottom_have_opposite_spins": false}, "structure": {"cell": {"a": 6.952, "b": 7.021, "c": 7.019}, "sites": [["Ca", "2a", 0, 0, 0], ["Pa", "4l", 0, 0.5, 0.2534], ["Mo", "2d", 0, 0, 0.5], ["O", "4i", 0, 0.3198, 0], ["O", "4j", 0, 0.3023, 0.5], ["O", "8o", 0.1923, 0, 0.285]], "relaxed_in": "r²SCAN", "starting_structure": "a calculated one from the Alexandria database"}, "ground_state": {"method": "r²SCAN", "program": "our DFT code", "energy_above_hull_meV_per_atom": 175, "magnetic_order": "ferromagnetic", "kind_of_order_is_decided_in_this_method": false}, "notes_on_the_results": {"notes": ["The remaining notes are on the crystal's structure and ground state.", "The magnetic order is undecided, since the lowest states are too close to rank with confidence.", "The gap depends on the order: in r²SCAN and on the same k-points, another state, with opposed spins and no net moment, has a gap that is 0.29 eV wider.", "Without a U, the gap in r²SCAN of a compound with moments on an open d shell can be several times too narrow."]}, "run_times": {"this_property": ["Our DFT code, r²SCAN single point with density of states, 2 runs (12 atoms, 144 k-points, 968-point k-mesh for the density of states, spin-polarised): 28 to 32 s each on 16 vCPUs (AMD EPYC).", "Of these, the runs added for the analysis of the shells (methods run: r²SCAN) used 7.5 vCPU-minutes.", "Of these, the runs added for the analysis of the band edges (methods run: r²SCAN) used 8.5 vCPU-minutes.", "A calculation may also rest on runs that weren't added for it."]}}